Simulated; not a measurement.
{"formula": "ScAl2Ge", "space_group": "I4/mmm", "property": "Bader charges", "method": {"name": "r²SCAN, with Bader's analysis of the density", "program": "our DFT code", "known_error": "In our tests on over 100 crystals, our DFT code's and VASP's mean charges of an element differed by 0.01 e in the median, and by about 0.3 e at most, in perchlorates, where our DFT code's match a calculation with all the electrons."}, "notes": ["A Bader charge is not an oxidation state: in a salt it's usually smaller, and in an alloy it also counts how the atoms share the space.", "Our own script averages the atoms' charges, and gives any maximum of the density on a bond between two like atoms of a non-metal or metalloid to those atoms.", "Electrons between the atoms, as in an electride, count as an atom's unless the density has a maximum there."], "values": {"mean_charges_e": {"Sc": 1.37, "Al": -0.08, "Ge": -1.22}, "mean_basin_volumes_Å3": {"Sc": 11.2, "Al": 17.5, "Ge": 23.2}}, "structure": {"cell": {"a": 3.877, "c": 9.22}, "sites": [["Sc", "2a", 0, 0, 0], ["Al", "4d", 0, 0.5, 0.25], ["Ge", "2b", 0, 0, 0.5]], "relaxed_in": "r²SCAN", "starting_structure": "a calculated one from the Alexandria database"}, "ground_state": {"method": "r²SCAN", "program": "our DFT code", "energy_above_hull_meV_per_atom": 44, "magnetic_order": "none"}, "run_times": {"this_property": ["Our DFT code, r²SCAN single point with Bader charges (4 atoms, 3,200 k-points): 14 s on 4 vCPUs (AMD EPYC)."]}}